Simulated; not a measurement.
{"formula": "Ti6WZn5", "space_group": "Cmmm", "property": "magnetic ground state among collinear orders", "method": {"name": "r²SCAN", "program": "dft", "known_error": "On metals with no moment on V to Ni or in an f shell in our tests, it told rightly whether a magnet has a net moment or is an antiferromagnet in 4 of 7, gave moments to 7 of 18 that have no magnetic order, and made weak magnets' moments several times too large. Its competing phases and elements may have used any of our builds. Put on one zero, their energies agreed within 0.13 meV per atom in nine of ten, but about one magnetic run in fifty ended in another state."}, "notes": ["The moments are spins alone, and a site's is that within a sphere whose radius is about 0.4 of its atom's shortest bond.", "A label such as Ti1 counts that element's sites, in the structure's order.", "The values with spin–orbit coupling rest on a further run, with no atom moved and the spins started along c. All the others leave it out."], "caution": "Some of these results are doubtful; see the notes after them.", "values": {"magnetic_order": "antiferromagnetic", "kind_of_order_is_decided_in_this_method": false, "net_moment_μB_per_formula_unit": 0.0, "site_moments_μB": {"Ti1": [0.11, -0.11], "Ti2": [0.2, -0.2], "W": [0.09, -0.09]}, "with_spin_orbit": {"sizes_of_spin_moments_μB": {"Ti": 0.15}}, "without_it_on_the_same_k_points": {"sizes_of_spin_moments_μB": {"Ti": 0.16}}, "list_of_orders": [{"order": "the ground state's order (spins opposed in none of the Ti1–Ti1 pairs at 3.12 Å and 2/3 of the Ti2–Ti2 pairs at 3.16 Å)", "energy_meV_per_magnetic_atom": -0.9}, {"order": "spins opposed in all of the Ti1–Ti1 pairs at 3.12 Å and all of the Ti2–Ti2 pairs at 3.16 Å", "energy_meV_per_magnetic_atom": -0.8}, {"order": "parallel spins (no moment on Ti)", "energy_meV_per_magnetic_atom": 0}]}, "structure": {"cell": {"a": 4.454, "b": 13.332, "c": 6.23}, "sites": [["Ti", "4k", 0, 0, 0.2496], ["Ti", "8n", 0, 0.3346, 0.2465], ["W", "2b", 0.5, 0, 0], ["Zn", "2c", 0.5, 0, 0.5], ["Zn", "4i", 0, 0.1624, 0], ["Zn", "4j", 0, 0.1684, 0.5]], "relaxed_in": "r²SCAN", "starting_structure": "a calculated one from the Alexandria database"}, "ground_state": {"method": "r²SCAN", "program": "dft", "energy_above_hull_meV_per_atom": 20}, "notes_on_the_results": {"notes": ["By their coarse meshes of k-points, the list's energies can be several meV off.", "The magnetic order is undecided, since the lowest states are too close to rank with confidence. The values are for one of them. Spins are parallel out to 3.13 Å, and opposed in 2/3 of the Ti2–Ti2 pairs at 3.17 Å and in none of the Ti1–Ti2 pairs at 4.40 Å. The spins form (010) layers 2.3 Å apart, three up and three down. DFT often gives a metal weak moments that the real one lacks, so this one's may not be real.", "This is the lowest state found from 11 collinear starts. The list's distances and energies, per Ti, are from rougher runs with fewer k-points, on the structure relaxed from parallel spins. With the two compared states relaxed and with the full k-points, this state lies 1.1 meV per Ti below the state without moments."]}}